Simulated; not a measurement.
{"defect": "a vacancy of Ge", "place": "2.8 Å into the Si₀.₇₅Ge₀.₂₅ from interface 1, strained Si₀.₇₅Ge₀.₂₅(110) under SiO₂", "stack": "SiO₂ on strained Si₀.₇₅Ge₀.₂₅(110)", "series": ["the Ge vacancy in a stack of SiO₂ on strained Si₀.₇₅Ge₀.₂₅(110), by its depth at interface 1, strained Si₀.₇₅Ge₀.₂₅(110) under SiO₂"], "model": "The clean cell has 231 atoms and is 10.9 × 11.5 Å in the plane. It repeats 19 Å of Si₀.₇₅Ge₀.₂₅ and 12 Å of amorphous SiO₂, with no vacuum. In the plane the Si₀.₇₅Ge₀.₂₅ has r²SCAN's lattice constant of Si (a = 5.444 Å). The alloy has its share of Ge in each plane, at random, but its atoms that bond to the film's anions are all Si, and so are those that bear H. Its band edges are those of a 16-atom cell, which in r²SCAN lay within 0.06 eV (about 10% of the gap) of the mean of six random 64-atom ones. The film is one small, fully bonded network of about 2.3 g/cm³, which stands in for the glass. The channel's atoms with one, two and three bonds to O number 10, 1 and 0 at interface 1, and 10, 0 and 0 at interface 2. The cell has the bonds of a model of SiO₂ on Si(110). That is one of 48 networks that were annealed by switching bonds under a model of springs, with six H atoms on chosen sorts of site. The learned potential PET-MAD relaxed the lowest, and r²SCAN chose among eight for a low energy, a clean gap, a small field in the channel and a usual density. The cell was aged until 47 anneals and pushes with PET-MAD proposed nothing that r²SCAN put 0.01 eV lower. r²SCAN then relaxed its atoms and its period. A real interface has many local structures, and this is only one.", "method": "Plane-wave PAW DFT in our DFT code, with waves that fade out about a cutoff of 510 eV and end at 561, the one k-point (¼, ¼, ¼) and 0.01 eV of Gaussian smearing. The meta-GGA r²SCAN and the screened hybrid HSE06 each relaxed all the atoms, at a fixed lattice. The learned potential PET-MAD, which knows no charge, relaxed 70 starts near this site and proposed 29 forms. Rough neutral single points, and then the relaxed states' orbitals, suggested which charges could be stable with the Fermi level between about -0.2 and 1.1 eV on HSE06's scale below. No charge past ±4 was tried, nor past ±2 in a cell that differs from the clean one only by an O atom or an added H. r²SCAN relaxed the likeliest forms, and some that were built by rule, with the charge +4, +3, +2, +1, 0, −1, −2, −3 or −4. In each charge that it held, it also relaxed any new form among the lowest two that another learned potential found from those forms and 32 or more distortions. That search had two rounds, whose starts and forms are counted together, repeats included. The second had more and other distortions, and handed up to twice as many forms to r²SCAN. In the end each charge's Gaussian was moved across the layers from the defect's centre, by its fitted dipole over that charge and by 4 Å at most. The dipole was fitted again there, and that correction is the one used unless it gave a lower energy. The forms were then ranked again. HSE06 relaxed the lowest of them and further starts, with the charge +2, +1, 0, −1, −2, −3 or −4. Each charge's lowest state was then solved again, in every functional, with a free spin and a search for lower electronic states. A charge counts only if it stays at the defect. Its periodic images are removed by this study's own solution of Komsa and Pasquarello's model, with a Gaussian charge and a fitted dipole between layers of calculated permittivity, lined up at the far atoms. As a check, HSE06 relaxed each state again in a cell of twice the area, without that search. A layer's band edges are calculated apart, in the same functional on a k-mesh, and lined up by the potential at its inner atoms. They are the bulk material's, and lack a thin layer's confinement, though a monolayer's are those of the lone sheet. A crystal's have r²SCAN's shift from spin–orbit coupling, which nothing else has, and a glass's lie in the tails of its bands. No energy has vibrations or temperature.", "known_errors": "Against 10 measured levels of dangling bonds at Si and SiC under SiO₂, HSE06 was 0.58 eV off on average (28% of the gap). That failed our check, as it did no better between like cases than predicting no change. On Si its +1/0 levels were on average 0.31 eV too low (28%), and its 0/−1 levels 0.13 eV too high (12%). On SiC those of a C adatom over a second-layer C, which may not be the measured centre, were 2.01 eV too high (62%). Against 46 measured levels of main-group defects in bulk crystals, placed in the middle of such stacks' channels, HSE06 gave a value for 43, and was 0.13 eV off on average (7% of the gap). That missed our marks, but beat predicting no change between like cases. Against 24 measured levels of transition metals placed likewise, HSE06 was 0.18 eV off on average (13% of the gap). That passed our check. Against 9 measured levels in insulators, which are less surely assigned, HSE06 gave a value for 7, and was 0.54 eV off on average (8% of the insulator's calculated gap), mostly too low. That missed our marks, but beat predicting no change between like cases. Against 36 measured valence offsets at insulators, HSE06 was 0.73 eV off on average (36% of their size), mostly too low. That missed our marks, but beat predicting no change between like cases. HSE06's isotropic hyperfine couplings were a median of 22% from 9 measured ones. That missed our marks, but beat predicting no change between like cases. A 4×4 k-mesh moved r²SCAN's formation energies of seven defects by up to 0.03 eV (about 1%) in a stack on Si that is 12 Å wide, and a Si vacancy's by 0.18 eV (about 5%) in one of 11 Å. The search for forms had one round unless the method says two, and it can miss a lower one, above all in a glass. After one round, a harder search put some charge over 0.1 eV lower in r²SCAN in 18 of 70 random defects, by 0.55 eV on average (19% of those formation energies) and up to 1.3. After two, a third round did so in 8 of 50 others, by 0.47 eV on average (23% of those formation energies) and up to 1.0. A state with fewer than two unpaired electrons had our DFT code's light search for lower electronic states, and its standard one lowered none of 180 such states. In 139 defects, VASP's r²SCAN levels on the same structures differed by 0.02 eV on average (0.8% of the first layer's HSE06 gap).", "notes": ["In HSE06's charge +2 and −3 every held start rebonded, so that the defect left the site at which it was made, or spread into the glass. A level to a charge that stayed includes that rearrangement, which needn't be undone when the carrier returns.", "In r²SCAN charge +1 lies 0.30 eV lower, by its relaxation alone, once the defect has moved to a site nearby, which isn't counted here.", "In r²SCAN charge −2 lies 0.72 eV lower, by its relaxation alone, once the defect has moved to a site nearby, which isn't counted here.", "In HSE06 these atoms have left their sites in the clean stack, by up to 2.6 Å: in charge 0, Si117. The energies and levels of such a charge include that rearrangement.", "In HSE06's charge −3 the defect's rebonding has left Ge84 short of a bond, about 6 Å away and 6.4 Å into the Si₀.₇₅Ge₀.₂₅ from interface 1, strained Si₀.₇₅Ge₀.₂₅(110) under SiO₂. In HSE06's charge −3 the defect's rebonding has left Ge91 short of a bond, about 4 Å away and 4.8 Å into the Si₀.₇₅Ge₀.₂₅ from interface 1, strained Si₀.₇₅Ge₀.₂₅(110) under SiO₂. In HSE06's charge −3 the defect's rebonding has left Si107 short of a bond, about 4 Å away and 3.1 Å into the Si₀.₇₅Ge₀.₂₅ from interface 1, strained Si₀.₇₅Ge₀.₂₅(110) under SiO₂. A carrier on such an atom counts as staying at the defect, but the place given doesn't follow it there.", "A cell of twice the area moves HSE06's energy of charge 0 by -0.41 eV, so the values aren't converged to better than that.", "At a level outside the gap of Si₀.₇₅Ge₀.₂₅, one of the two charges would in time give its carrier to those bands. It stays at the defect here, since this thin cell's gap is wider or its own atoms hold it."], "conventions": "Edges, levels and orbitals count from each functional's own valence edge of Si₀.₇₅Ge₀.₂₅, where that layer comes nearest to the defect. A formation energy has the Fermi level there, and exchanges atoms with Ge. A solid element has its r²SCAN structure, a dense k-mesh, and no spin unless it's Cr, Mn, Fe, Co or Ni. Atoms keep their numbers in the clean stack. The near atoms' places count from the defect's centre, with z across the layers. Each is at its periodic image nearest that, so a bond may cross the cell's edge. An IAO charge is an atom's charge in our DFT code's intrinsic atomic orbitals. A distortion includes any shift of whole layers against each other, which so small a cell can exaggerate.", "the_site_in_the_clean_stack_in_HSE06": {"atoms": [{"atom": "Ge105", "bonds_angstrom": ["Si 2.405", "Si 2.407", "Si 2.411", "Si 2.432"], "bond_angles_degrees": [107.2, 107.3, 107.9, 108.9, 111.4, 114.0], "iao_charge": -0.08}], "distances_between_its_neighbours_angstrom": [3.88, 3.89, 3.9, 3.92, 4.0, 4.06]}, "band_edges_eV": {"HSE06": {"Si₀.₇₅Ge₀.₂₅": {"valence": 0.0, "conduction": 0.9}, "amorphous SiO₂": {"valence": -3.82, "conduction": 3.66}}, "HISS": {"Si₀.₇₅Ge₀.₂₅": {"valence": 0.0, "conduction": 1.16}, "amorphous SiO₂": {"valence": -4.32, "conduction": 4.22}}, "TASK": {"Si₀.₇₅Ge₀.₂₅": {"valence": 0.0, "conduction": 0.82}, "amorphous SiO₂": {"valence": -3.56, "conduction": 4.94}}, "r²SCAN": {"Si₀.₇₅Ge₀.₂₅": {"valence": 0.0, "conduction": 0.55}, "amorphous SiO₂": {"valence": -3.21, "conduction": 3.15}}, "G₀W₀ from HSE06, in the bulk crystal, on HSE06's scale, with no like correction to the defect's levels": {"known_error": "G₀W₀'s edges aren't shown to be better than the hybrids'. It has no vertex terms or vibrations, its gap of Si is 1.41 eV, or 26% over the 1.12 measured at room temperature, and a start from r²SCAN made seven crystals' gaps 6 to 15% narrower.", "Si₀.₇₅Ge₀.₂₅": {"valence": -0.55, "conduction": 0.61}}}, "lowest held charges as the Fermi level rises through the gap of Si₀.₇₅Ge₀.₂₅": {"HSE06": ["0", "−1", "−2", "−3"], "HISS": ["0", "−1"], "TASK": ["0", "−1", "−2"], "r²SCAN": ["0", "−1"]}, "charge_transition_levels": [{"charges": "+2/+1", "eV": {"HSE06": -0.08, "HISS": -0.06, "TASK": -0.29, "r²SCAN": -0.17}, "against Si₀.₇₅Ge₀.₂₅": {"under the valence edge": ["HSE06", "HISS", "TASK", "r²SCAN"]}, "in_HSE06": {"both_charges_can_be_the_lowest": false, "mass_weighted_distortion_angstrom_root_u": 14.1, "note": "The two charges differ in their bonds, so the distortion and any relaxation energy include that rebonding, which may have a barrier.", "from the edges of Si₀.₇₅Ge₀.₂₅, eV": {"over_valence": -0.08, "under_conduction": 0.97}, "from the edges of amorphous SiO₂, eV": {"over_valence": 3.74, "under_conduction": 3.73}, "at the fixed atoms of charge +2": {"vertical_level_eV": -0.15}, "eV in a cell of twice the area": -0.11}}, {"charges": "+2/0", "eV": {"HSE06": -0.36, "HISS": -0.22, "TASK": -0.54, "r²SCAN": -0.37}, "against Si₀.₇₅Ge₀.₂₅": {"under the valence edge": ["HSE06", "HISS", "TASK", "r²SCAN"]}, "in_HSE06": {"both_charges_can_be_the_lowest": true, "mass_weighted_distortion_angstrom_root_u": 24.3, "note": "The two charges differ in their bonds, so the distortion and any relaxation energy include that rebonding, which may have a barrier.", "from the edges of Si₀.₇₅Ge₀.₂₅, eV": {"over_valence": -0.36, "under_conduction": 1.26}, "from the edges of amorphous SiO₂, eV": {"over_valence": 3.45, "under_conduction": 4.02}, "eV in a cell of twice the area": -0.59}}, {"charges": "+1/0", "eV": {"HSE06": -0.65, "HISS": -0.37, "TASK": -0.79, "r²SCAN": -0.57}, "against Si₀.₇₅Ge₀.₂₅": {"under the valence edge": ["HSE06", "HISS", "TASK", "r²SCAN"]}, "in_HSE06": {"both_charges_can_be_the_lowest": false, "mass_weighted_distortion_angstrom_root_u": 20.6, "note": "The two charges differ in their bonds, so the distortion and any relaxation energy include that rebonding, which may have a barrier.", "from the edges of Si₀.₇₅Ge₀.₂₅, eV": {"over_valence": -0.65, "under_conduction": 1.54}, "from the edges of amorphous SiO₂, eV": {"over_valence": 3.17, "under_conduction": 4.31}, "at the fixed atoms of charge +1": {"vertical_level_eV": -0.03, "relaxation_energy_eV": 0.62}, "eV in a cell of twice the area": -1.07}}, {"charges": "0/−1", "eV": {"HSE06": 0.65, "HISS": 0.84, "TASK": 0.37, "r²SCAN": 0.25}, "against Si₀.₇₅Ge₀.₂₅": {"in the gap": ["HSE06", "HISS", "TASK", "r²SCAN"]}, "in_HSE06": {"both_charges_can_be_the_lowest": true, "mass_weighted_distortion_angstrom_root_u": 19.4, "note": "The two charges differ in their bonds, so the distortion and any relaxation energy include that rebonding, which may have a barrier.", "from the edges of Si₀.₇₅Ge₀.₂₅, eV": {"over_valence": 0.65, "under_conduction": 0.24}, "from the edges of amorphous SiO₂, eV": {"over_valence": 4.47, "under_conduction": 3.0}, "at the fixed atoms of charge 0": {"vertical_level_eV": 0.93, "relaxation_energy_eV": 0.27}, "at the fixed atoms of charge −1": {"vertical_level_eV": 0.04, "relaxation_energy_eV": 0.61}, "eV in a cell of twice the area": 1.14}}, {"charges": "−1/−2", "eV": {"HSE06": 0.81, "HISS": 1.21, "TASK": 0.76, "r²SCAN": 0.64}, "against Si₀.₇₅Ge₀.₂₅": {"in the gap": ["HSE06", "TASK"], "over the conduction edge": ["HISS", "r²SCAN"]}, "in_HSE06": {"both_charges_can_be_the_lowest": true, "mass_weighted_distortion_angstrom_root_u": 5.8, "from the edges of Si₀.₇₅Ge₀.₂₅, eV": {"over_valence": 0.81, "under_conduction": 0.08}, "from the edges of amorphous SiO₂, eV": {"over_valence": 4.63, "under_conduction": 2.84}, "at the fixed atoms of charge −1": {"vertical_level_eV": 1.09, "relaxation_energy_eV": 0.28}, "at the fixed atoms of charge −2": {"vertical_level_eV": 0.46, "relaxation_energy_eV": 0.35}, "eV in a cell of twice the area": 0.78}}, {"charges": "−2/−3", "eV": {"HSE06": 0.86, "HISS": 1.17, "TASK": 0.89, "r²SCAN": 0.59}, "against Si₀.₇₅Ge₀.₂₅": {"in the gap": ["HSE06"], "over the conduction edge": ["HISS", "TASK", "r²SCAN"]}, "in_HSE06": {"both_charges_can_be_the_lowest": true, "mass_weighted_distortion_angstrom_root_u": 14.4, "note": "The two charges differ in their bonds, so the distortion and any relaxation energy include that rebonding, which may have a barrier.", "from the edges of Si₀.₇₅Ge₀.₂₅, eV": {"over_valence": 0.86, "under_conduction": 0.04}, "from the edges of amorphous SiO₂, eV": {"over_valence": 4.67, "under_conduction": 2.8}, "at the fixed atoms of charge −3": {"vertical_level_eV": 1.06}, "eV in a cell of twice the area": 0.85}}], "U = E(q+1) + E(q−1) − 2E(q), in eV, by q": {"0": {"HSE06": 1.3, "HISS": 1.21, "TASK": 1.16, "r²SCAN": 0.82}, "−1": {"HSE06": 0.16, "HISS": 0.37, "TASK": 0.39, "r²SCAN": 0.39}}, "charge_states": [{"charge": "+2", "formation_energy_eV": {"HSE06": 4.56, "HISS": 4.79, "r²SCAN": 4.57}, "in_HSE06": {"net_spin_moment_mu_B": 0, "atoms": [{"atom": "Si104", "bonds_angstrom": {"Si95": 2.343, "Si100": 2.352, "Si93": 2.381, "Si115": 2.413}, "bond_angles_degrees": [102.0, 107.6, 109.1, 112.4, 112.6, 112.9], "iao_charge": -0.05, "iao_charge_in_the_clean_stack": -0.04}, {"atom": "Si103", "bonds_angstrom": {"Si97": 2.312, "Si95": 2.344, "Si114": 2.36, "Ge87": 2.37}, "bond_angles_degrees": [100.2, 108.3, 108.7, 109.5, 114.2, 115.5], "iao_charge": -0.04, "iao_charge_in_the_clean_stack": -0.02}, {"atom": "Si95", "bonds_angstrom": {"Si113": 2.329, "Si104": 2.343, "Si103": 2.344}, "bond_angles_degrees": [113.1, 116.9, 120.1], "iao_charge": 0.15, "iao_charge_in_the_clean_stack": 0.02}, {"atom": "Si113", "bonds_angstrom": {"Si95": 2.329, "Si117": 2.347, "Si118": 2.365, "Si122": 2.368}, "bond_angles_degrees": [99.3, 99.7, 106.1, 111.2, 119.3, 121.6], "iao_charge": -0.23, "iao_charge_in_the_clean_stack": -0.2}, {"atom": "Si75", "bonds_angstrom": {"Si65": 2.32, "Si83": 2.327, "Ge78": 2.364}, "bond_angles_degrees": [112.1, 113.3, 114.4], "iao_charge": 0.13, "iao_charge_in_the_clean_stack": 0.02}, {"atom": "Si90", "bonds_angstrom": {"Ge81": 2.4, "Ge106": 2.403, "Si85": 2.415}, "bond_angles_degrees": [103.3, 105.0, 105.7], "iao_charge": 0.0, "iao_charge_in_the_clean_stack": 0.04}, {"atom": "Si94", "bonds_angstrom": {"Si107": 2.35, "Ge84": 2.389, "Ge91": 2.423}, "bond_angles_degrees": [106.0, 108.0, 109.5], "iao_charge": 0.04, "iao_charge_in_the_clean_stack": 0.05}], "distances_across_the_defect_angstrom": {"Si95–Si113": 2.33, "Si104–Si95": 2.34, "Si103–Si95": 2.34, "Si104–Si103": 3.91, "Si104–Si113": 3.98, "Si103–Si113": 4.05}, "new_bonds_angstrom": {"Si95–Si103": 2.34, "Si95–Si104": 2.34, "Si95–Si113": 2.33}, "broken_bonds_angstrom": {"Si75–Si95": 4.41, "Si90–Si95": 3.94, "Si94–Si95": 4.03}, "largest_move_of_a_host_atom_angstrom": {"within 5 Å": 2.71, "beyond": 0.15}, "localised_orbitals": [{"eV": -0.11, "spin": "both", "filling": 0.0, "share_on_the_near_atoms": 0.66, "largest_shares": {"Si95": 0.32, "Si90": 0.09}}, {"eV": -0.04, "spin": "both", "filling": 0.0, "share_on_the_near_atoms": 0.5, "largest_shares": {"Si75": 0.27, "Si94": 0.07, "Si95": 0.06, "Si90": 0.05}}, {"eV": 0.13, "spin": "both", "filling": 0.0, "share_on_the_near_atoms": 0.49, "largest_shares": {"Si94": 0.2, "Si90": 0.15, "Si75": 0.08, "Si85": 0.04}}], "included_correction_for_periodic_images_eV": 0.09, "near_atoms_angstrom": {"Si95": [0.13, 0.0, 0.24], "Si103": [1.39, -1.94, -0.14], "Si104": [1.38, 1.97, -0.02], "Si113": [-1.53, 0.01, 1.86], "Si90": [-2.56, -1.68, -2.09], "Si117": [-2.66, -2.04, 1.66], "Si94": [-2.69, 1.78, -2.01], "Si114": [2.71, -1.97, 1.82], "Si118": [-2.78, 2.02, 1.8], "Si93": [2.72, 1.94, -1.98], "Si97": [0.14, -3.88, -0.22], "Si100": [0.03, 3.89, -0.03], "Si115": [2.69, 2.01, 2.01], "Ge87": [2.81, -1.89, -2.04], "Si75": [0.08, 0.02, -4.17], "Si122": [-1.02, -0.04, 4.18], "Ge91": [-1.29, 3.75, -2.03], "Si85": [-1.28, -3.73, -2.09], "Ge106": [-4.06, -1.86, -0.22], "Si107": [-4.09, 1.9, -0.12], "Si83": [1.38, 1.94, -3.93], "Ge78": [1.37, -1.95, -4.0], "Ge81": [-4.02, -1.87, -3.98], "Ge84": [-4.02, 1.89, -3.99], "Si65": [-1.34, 0.04, -6.01]}}, "change of HSE06's formation energy in a cell of twice the area, eV": 0.04}, {"charge": "+1", "formation_energy_eV": {"HSE06": 4.49, "HISS": 4.73, "r²SCAN": 4.4}, "in_HSE06": {"net_spin_moment_mu_B": 1, "atoms": [{"atom": "Si104", "bonds_angstrom": {"Si100": 2.333, "Si115": 2.339, "Si93": 2.36}, "bond_angles_degrees": [113.2, 116.7, 119.7], "iao_charge": 0.11, "iao_charge_in_the_clean_stack": -0.04}, {"atom": "Si103", "bonds_angstrom": {"Si97": 2.351, "Ge87": 2.376, "Si114": 2.421}, "bond_angles_degrees": [99.2, 102.4, 104.9], "iao_charge": -0.07, "iao_charge_in_the_clean_stack": -0.02}, {"atom": "Si95", "bonds_angstrom": {"Si90": 2.351, "Si75": 2.361, "Si94": 2.43}, "bond_angles_degrees": [100.6, 102.3, 107.4], "iao_charge": -0.02, "iao_charge_in_the_clean_stack": 0.02}, {"atom": "Si113", "bonds_angstrom": {"Si122": 2.325, "Si117": 2.33, "Si118": 2.341}, "bond_angles_degrees": [103.2, 103.8, 119.8], "iao_charge": -0.22, "iao_charge_in_the_clean_stack": -0.2}], "distances_across_the_defect_angstrom": {"Si103–Si95": 3.07, "Si95–Si113": 3.95, "Si104–Si103": 4.0, "Si104–Si95": 4.02, "Si103–Si113": 4.02, "Si104–Si113": 4.41}, "largest_move_of_a_host_atom_angstrom": {"within 5 Å": 0.43, "beyond": 0.31}, "hirshfeld_spins": {"Si113": 0.6}, "hyperfine_couplings_MHz": [{"atom": "Si113", "isotope": "Si-29", "isotropic": -266.8, "principal_values": [-410.7, -195.5, -194.2]}, {"atom": "Si95", "isotope": "Si-29", "isotropic": -44.4, "principal_values": [-53.0, -40.5, -39.6]}, {"atom": "Si118", "isotope": "Si-29", "isotropic": -36.0, "principal_values": [-42.9, -34.0, -31.2]}, {"atom": "Si117", "isotope": "Si-29", "isotropic": -29.2, "principal_values": [-34.1, -28.1, -25.3]}], "localised_orbitals": [{"eV": -0.03, "spin": "down", "filling": 0.0, "share_on_the_near_atoms": 0.67, "largest_shares": {"Si104": 0.33, "Si95": 0.07}}, {"eV": 0.02, "spin": "up", "filling": 0.0, "share_on_the_near_atoms": 0.67, "largest_shares": {"Si104": 0.35, "Si95": 0.07}}, {"eV": 0.48, "spin": "down", "filling": 0.0, "share_on_the_near_atoms": 0.72, "largest_shares": {"Si113": 0.29, "Si95": 0.11, "Si103": 0.08}}], "included_correction_for_periodic_images_eV": 0.04, "near_atoms_angstrom": {"Si103": [1.14, -1.69, -0.31], "Si95": [-1.04, -0.17, -1.85], "Si113": [-1.61, 0.04, 2.06], "Si104": [1.57, 2.28, -0.02], "Si114": [2.51, -1.83, 1.68], "Si94": [-2.52, 1.76, -1.87], "Si117": [-2.69, -1.99, 1.71], "Si97": [0.11, -3.8, -0.2], "Si90": [-2.6, -1.92, -2.02], "Ge87": [2.75, -1.88, -2.05], "Si118": [-2.8, 2.05, 1.85], "Si115": [2.68, 2.05, 2.03], "Si75": [0.05, 0.01, -3.94], "Si93": [2.76, 1.96, -2.03], "Si100": [-0.03, 3.98, -0.01], "Si122": [-1.05, 0.0, 4.31], "Ge106": [-4.1, -1.9, -0.17]}}, "change of HSE06's formation energy in a cell of twice the area, eV": 0.01}, {"charge": "0", "formation_energy_eV": {"HSE06": 3.84, "HISS": 4.36, "r²SCAN": 3.83}, "in_HSE06": {"net_spin_moment_mu_B": 0, "atoms": [{"atom": "Si104", "bonds_angstrom": {"Si100": 2.342, "Si115": 2.361, "Si93": 2.525, "Si113": 2.528}, "bond_angles_degrees": [97.7, 98.9, 100.1, 107.3, 110.6, 140.4], "iao_charge": -0.06, "iao_charge_in_the_clean_stack": -0.04}, {"atom": "Si103", "bonds_angstrom": {"Si97": 2.301, "Si114": 2.373, "Ge87": 2.405, "Si117": 2.409}, "bond_angles_degrees": [80.5, 102.7, 110.2, 110.3, 124.4, 125.0], "iao_charge": -0.08, "iao_charge_in_the_clean_stack": -0.02}, {"atom": "Si95", "bonds_angstrom": {"Si90": 2.305, "Si75": 2.332, "Si94": 2.333, "Si117": 2.334}, "bond_angles_degrees": [82.6, 109.2, 111.3, 111.3, 111.9, 126.5], "iao_charge": -0.03, "iao_charge_in_the_clean_stack": 0.02}, {"atom": "Si113", "bonds_angstrom": {"Si117": 2.264, "Si122": 2.37, "Si118": 2.403, "Si104": 2.528}, "bond_angles_degrees": [90.3, 98.0, 111.3, 112.3, 117.3, 127.9], "iao_charge": -0.16, "iao_charge_in_the_clean_stack": -0.2}, {"atom": "Ge106", "bonds_angstrom": {"Si90": 2.345, "Si98": 2.463, "Si108": 2.473}, "bond_angles_degrees": [100.7, 101.7, 115.4], "iao_charge": -0.04, "iao_charge_in_the_clean_stack": -0.14}, {"atom": "Si117", "bonds_angstrom": {"Si113": 2.264, "Si95": 2.334, "Si103": 2.409}, "bond_angles_degrees": [100.8, 109.1, 111.5], "iao_charge": 0.03, "iao_charge_in_the_clean_stack": 0.55}, {"atom": "Si119", "bonds_angstrom": {"O186": 1.638, "O205": 1.686, "Si112": 2.3, "Si97": 2.388}, "bond_angles_degrees": [89.3, 104.9, 105.6, 105.8, 118.6, 133.3], "iao_charge": 0.97, "iao_charge_in_the_clean_stack": 0.49}, {"atom": "O205", "bonds_angstrom": {"Si137": 1.657, "Si119": 1.686}, "bond_angles_degrees": [118.3], "iao_charge": -0.91, "iao_charge_in_the_clean_stack": -0.91}], "distances_across_the_defect_angstrom": {"Si104–Si113": 2.53, "Si103–Si113": 3.6, "Si95–Si113": 3.8, "Si103–Si95": 3.87, "Si104–Si103": 3.88, "Si104–Si95": 4.14}, "new_bonds_angstrom": {"Si95–Si117": 2.33, "Si103–Si117": 2.41, "Si104–Si113": 2.53, "Si119–O205": 1.69}, "broken_bonds_angstrom": {"Ge106–Si117": 2.89, "Si117–Si119": 3.49, "Si117–O205": 3.62}, "largest_move_of_a_host_atom_angstrom": {"within 5 Å": 2.66, "beyond": 0.78}, "localised_orbitals": [{"eV": 0.87, "spin": "both", "filling": 0.0, "share_on_the_near_atoms": 0.55, "largest_shares": {"Ge106": 0.14, "Si117": 0.14, "Si108": 0.06, "Si103": 0.05}}], "included_correction_for_periodic_images_eV": 0.0, "near_atoms_angstrom": {"Si117": [-0.98, -0.99, -0.04], "Si113": [-0.68, 0.65, 1.5], "Si104": [1.19, 1.88, 0.35], "Si103": [1.22, -1.98, -0.07], "Si95": [-1.45, -0.1, -2.14], "Si93": [2.57, 1.79, -1.76], "Si118": [-2.63, 2.04, 1.74], "Si114": [2.71, -1.98, 1.77], "Si94": [-2.72, 1.85, -1.98], "Si122": [-0.83, 0.02, 3.79], "Ge87": [2.71, -1.97, -1.96], "Si97": [-0.06, -3.89, -0.06], "Si100": [0.08, 3.92, 0.03], "Si75": [0.0, -0.01, -3.97], "Si115": [2.7, 2.04, 2.16], "Si90": [-2.77, -1.98, -2.31], "Ge106": [-3.74, -1.83, -0.18], "Si119": [-1.39, -3.85, 1.92], "O205": [-2.78, -3.01, 2.36], "O186": [-0.32, -3.6, 3.14], "Si108": [-5.4, -0.01, 0.1], "Si137": [-3.9, -3.79, 3.31], "Si98": [-5.22, -3.8, -0.17], "Si112": [-2.6, 5.74, 1.9]}}, "change of HSE06's formation energy in a cell of twice the area, eV": -0.41, "higher_forms_without_the_electronic_search": {"HSE06": [{"eV_higher": 0.32, "net_spin_moment_mu_B": 0}], "r²SCAN": [{"eV_higher": 0.17, "net_spin_moment_mu_B": 0}, {"eV_higher": 0.31, "net_spin_moment_mu_B": 0, "new_bonds_angstrom": {"Si93–Si115": 2.5, "Si104–Si113": 2.51, "Si104–O227": 1.68}, "broken_bonds_angstrom": {"Si93–Si104": 4.04, "Si115–O227": 3.1}}]}}, {"charge": "−1", "formation_energy_eV": {"HSE06": 4.49, "HISS": 5.2, "r²SCAN": 4.09}, "in_HSE06": {"net_spin_moment_mu_B": 1, "atoms": [{"atom": "Si104", "bonds_angstrom": {"Si100": 2.353, "Si115": 2.361, "Si93": 2.393}, "bond_angles_degrees": [106.8, 109.6, 112.0], "iao_charge": -0.1, "iao_charge_in_the_clean_stack": -0.04}, {"atom": "Si103", "bonds_angstrom": {"Si97": 2.352, "Ge87": 2.4, "Si114": 2.466}, "bond_angles_degrees": [96.2, 97.2, 101.9], "iao_charge": 0.0, "iao_charge_in_the_clean_stack": -0.02}, {"atom": "Si95", "bonds_angstrom": {"Si90": 2.361, "Si75": 2.375, "Si94": 2.474}, "bond_angles_degrees": [97.1, 98.9, 105.2], "iao_charge": 0.01, "iao_charge_in_the_clean_stack": 0.02}, {"atom": "Si113", "bonds_angstrom": {"Si122": 2.321, "Si118": 2.348, "Si117": 2.353}, "bond_angles_degrees": [92.3, 92.9, 108.3], "iao_charge": -0.49, "iao_charge_in_the_clean_stack": -0.2}], "distances_across_the_defect_angstrom": {"Si103–Si95": 2.74, "Si95–Si113": 3.59, "Si103–Si113": 3.59, "Si104–Si103": 3.65, "Si104–Si95": 3.68, "Si104–Si113": 3.71}, "largest_move_of_a_host_atom_angstrom": {"within 5 Å": 0.6, "beyond": 0.81}, "hirshfeld_spins": {"Si104": 0.44, "Si113": 0.07}, "hyperfine_couplings_MHz": [{"atom": "Si104", "isotope": "Si-29", "isotropic": -338.6, "principal_values": [-447.8, -284.8, -283.1]}, {"atom": "Si113", "isotope": "Si-29", "isotropic": -120.1, "principal_values": [-132.6, -114.6, -113.1]}, {"atom": "Si92", "isotope": "Si-29", "isotropic": -46.8, "principal_values": [-55.4, -43.1, -41.9]}, {"atom": "Si103", "isotope": "Si-29", "isotropic": -28.5, "principal_values": [-28.9, -28.9, -27.7]}], "localised_orbitals": [{"eV": -0.24, "spin": "up", "filling": 1.0, "share_on_the_near_atoms": 0.48, "largest_shares": {"Si113": 0.13, "Si95": 0.07, "Si104": 0.04, "Si103": 0.03}}, {"eV": -0.11, "spin": "down", "filling": 1.0, "share_on_the_near_atoms": 0.69, "largest_shares": {"Si113": 0.31, "Si95": 0.06, "Si118": 0.06}}, {"eV": 0.09, "spin": "up", "filling": 1.0, "share_on_the_near_atoms": 0.72, "largest_shares": {"Si104": 0.24, "Si113": 0.2, "Si117": 0.05, "Si93": 0.04}}, {"eV": 1.08, "spin": "down", "filling": 0.0, "share_on_the_near_atoms": 0.68, "largest_shares": {"Si104": 0.25, "Si95": 0.07, "Si103": 0.06, "Si113": 0.05}}, {"eV": 1.28, "spin": "up", "filling": 0.0, "share_on_the_near_atoms": 0.58, "largest_shares": {"Si103": 0.15, "Si95": 0.15, "Si94": 0.07, "Si114": 0.06}}, {"eV": 1.36, "spin": "down", "filling": 0.0, "share_on_the_near_atoms": 0.52, "largest_shares": {"Si103": 0.11, "Si95": 0.1, "Si104": 0.08, "Si114": 0.04}}], "included_correction_for_periodic_images_eV": 0.03, "near_atoms_angstrom": {"Si103": [1.02, -1.61, -0.37], "Si95": [-0.92, -0.27, -1.77], "Si113": [-1.3, 0.08, 1.79], "Si104": [1.35, 2.0, 0.03], "Si114": [2.48, -1.8, 1.61], "Si94": [-2.45, 1.68, -1.81], "Si117": [-2.61, -1.87, 1.73], "Si97": [0.12, -3.78, -0.23], "Si90": [-2.57, -1.94, -2.02], "Si118": [-2.73, 1.94, 1.86], "Si93": [2.71, 1.94, -1.93], "Ge87": [2.73, -1.9, -2.03], "Si115": [2.64, 2.07, 2.01], "Si75": [0.05, -0.02, -3.92], "Si100": [0.04, 3.96, 0.02], "Si122": [-1.09, -0.01, 4.1], "Ge106": [-4.06, -1.9, -0.15]}}, "change of HSE06's formation energy in a cell of twice the area, eV": 0.08, "higher_forms_without_the_electronic_search": {"HSE06": [{"eV_higher": 0.15, "net_spin_moment_mu_B": 1, "new_bonds_angstrom": {"Si95–Si117": 2.34, "Si103–Si117": 2.38, "Si104–Si113": 2.51, "Si119–O205": 1.68}, "broken_bonds_angstrom": {"Ge106–Si117": 3.02, "Si117–Si119": 3.41, "Si117–O205": 3.64}}], "r²SCAN": [{"eV_higher": 0.28, "net_spin_moment_mu_B": 1, "new_bonds_angstrom": {"Si95–Si117": 2.34, "Si103–Si117": 2.36, "Si104–Si113": 2.52, "Si119–O205": 1.68}, "broken_bonds_angstrom": {"Ge106–Si117": 3.08, "Si117–Si119": 3.45, "Si117–O205": 3.67}}, {"eV_higher": 0.58, "net_spin_moment_mu_B": 1, "new_bonds_angstrom": {"Si93–Si115": 2.5, "Si104–Si113": 2.49, "Si104–O227": 1.69}, "broken_bonds_angstrom": {"Si93–Si104": 4.02, "Si115–O227": 3.1}}, {"eV_higher": 1.33, "net_spin_moment_mu_B": 1, "new_bonds_angstrom": {"Si88–Si103": 2.47}, "broken_bonds_angstrom": {"Ge87–Si88": 3.86}}, {"eV_higher": 1.41, "net_spin_moment_mu_B": 1, "new_bonds_angstrom": {"Ge87–Si114": 2.48, "Si103–Si113": 2.5, "Si103–O226": 1.68}, "broken_bonds_angstrom": {"Ge87–Si103": 3.88, "Si114–O226": 2.86}}]}}, {"charge": "−2", "formation_energy_eV": {"HSE06": 5.3, "HISS": 6.41, "r²SCAN": 4.73}, "in_HSE06": {"net_spin_moment_mu_B": 0, "atoms": [{"atom": "Si104", "bonds_angstrom": {"Si100": 2.36, "Si93": 2.408, "Si115": 2.458}, "bond_angles_degrees": [97.0, 101.6, 105.9], "iao_charge": -0.13, "iao_charge_in_the_clean_stack": -0.04}, {"atom": "Si103", "bonds_angstrom": {"Si97": 2.324, "Ge87": 2.399, "Si114": 2.424}, "bond_angles_degrees": [97.8, 97.8, 103.8], "iao_charge": -0.08, "iao_charge_in_the_clean_stack": -0.02}, {"atom": "Si95", "bonds_angstrom": {"Si75": 2.434, "Si94": 2.499, "Si90": 2.502}, "bond_angles_degrees": [88.7, 93.4, 94.2], "iao_charge": 0.07, "iao_charge_in_the_clean_stack": 0.02}, {"atom": "Si113", "bonds_angstrom": {"Si122": 2.313, "Si117": 2.339, "Si118": 2.351}, "bond_angles_degrees": [92.5, 93.6, 109.5], "iao_charge": -0.5, "iao_charge_in_the_clean_stack": -0.2}], "distances_across_the_defect_angstrom": {"Si103–Si95": 2.73, "Si104–Si95": 2.79, "Si95–Si113": 3.34, "Si104–Si103": 3.5, "Si104–Si113": 3.56, "Si103–Si113": 3.66}, "largest_move_of_a_host_atom_angstrom": {"within 5 Å": 0.83, "beyond": 0.79}, "localised_orbitals": [{"eV": 0.2, "spin": "both", "filling": 1.0, "share_on_the_near_atoms": 0.73, "largest_shares": {"Si113": 0.36, "Si118": 0.06, "Si117": 0.06}}, {"eV": 0.52, "spin": "both", "filling": 1.0, "share_on_the_near_atoms": 0.62, "largest_shares": {"Si104": 0.15, "Si103": 0.1, "Si90": 0.07, "Si94": 0.06}}], "included_correction_for_periodic_images_eV": 0.1, "near_atoms_angstrom": {"Si95": [-0.67, 0.01, -1.49], "Si103": [1.07, -1.72, -0.31], "Si104": [1.06, 1.77, -0.2], "Si113": [-1.34, 0.05, 1.78], "Si94": [-2.44, 1.74, -1.83], "Si90": [-2.4, -1.75, -1.93], "Si114": [2.52, -1.9, 1.63], "Si115": [2.46, 1.94, 1.81], "Si117": [-2.63, -1.9, 1.75], "Si75": [0.07, 0.05, -3.81], "Si118": [-2.76, 1.93, 1.84], "Si97": [0.16, -3.86, -0.22], "Si93": [2.7, 1.97, -1.95], "Si100": [0.05, 3.9, -0.02], "Ge87": [2.77, -1.9, -2.0], "Si122": [-1.11, -0.03, 4.08], "Ge106": [-4.03, -1.88, -0.16]}}, "change of HSE06's formation energy in a cell of twice the area, eV": 0.04, "higher_forms_without_the_electronic_search": {"r²SCAN": [{"eV_higher": 0.89, "net_spin_moment_mu_B": 0, "new_bonds_angstrom": {"Si93–Si115": 2.5, "Si104–Si113": 2.47, "Si104–O227": 1.7}, "broken_bonds_angstrom": {"Si93–Si104": 4.0, "Si115–O227": 3.09}}, {"eV_higher": 1.61, "net_spin_moment_mu_B": 0, "new_bonds_angstrom": {"Ge87–Si114": 2.49, "Si103–Si113": 2.48, "Si103–O226": 1.69}, "broken_bonds_angstrom": {"Ge87–Si103": 3.86, "Si114–O226": 2.84}}]}}, {"charge": "−3", "formation_energy_eV": {"HSE06": 6.16, "HISS": 7.58, "r²SCAN": 5.33}, "in_HSE06": {"net_spin_moment_mu_B": 1, "atoms": [{"atom": "Si104", "bonds_angstrom": {"Si100": 2.36, "Si95": 2.366, "Si115": 2.377, "Si93": 2.395}, "bond_angles_degrees": [106.7, 107.5, 108.1, 109.9, 111.9, 112.4], "iao_charge": -0.06, "iao_charge_in_the_clean_stack": -0.04}, {"atom": "Si103", "bonds_angstrom": {"Si97": 2.325, "Si114": 2.35, "Ge87": 2.38, "Si95": 2.392}, "bond_angles_degrees": [105.4, 106.9, 107.2, 111.8, 112.1, 112.9], "iao_charge": -0.05, "iao_charge_in_the_clean_stack": -0.02}, {"atom": "Si95", "bonds_angstrom": {"Si104": 2.366, "Si113": 2.388, "Si103": 2.392, "Si94": 2.412}, "bond_angles_degrees": [104.1, 106.6, 106.9, 110.4, 111.5, 117.2], "iao_charge": -0.02, "iao_charge_in_the_clean_stack": 0.02}, {"atom": "Si113", "bonds_angstrom": {"Si122": 2.324, "Si117": 2.356, "Si118": 2.367, "Si95": 2.388}, "bond_angles_degrees": [98.0, 100.5, 104.6, 107.8, 116.9, 129.8], "iao_charge": -0.22, "iao_charge_in_the_clean_stack": -0.2}, {"atom": "Si94", "bonds_angstrom": {"Si90": 2.401, "Si75": 2.407, "Si95": 2.412}, "bond_angles_degrees": [98.6, 100.1, 103.2], "iao_charge": 0.01, "iao_charge_in_the_clean_stack": 0.05}, {"atom": "Si75", "bonds_angstrom": {"Si83": 2.345, "Si65": 2.366, "Si94": 2.407, "Ge78": 2.419}, "bond_angles_degrees": [104.6, 105.9, 107.9, 108.5, 111.3, 118.2], "iao_charge": 0.0, "iao_charge_in_the_clean_stack": 0.02}, {"atom": "Ge84", "bonds_angstrom": {"Si76": 2.419, "Si70": 2.436, "Si74": 2.449}, "bond_angles_degrees": [96.2, 98.1, 101.2], "iao_charge": -0.23, "iao_charge_in_the_clean_stack": -0.09}, {"atom": "Si90", "bonds_angstrom": {"Ge81": 2.389, "Ge106": 2.394, "Si94": 2.401, "Si85": 2.404}, "bond_angles_degrees": [102.4, 105.7, 107.0, 108.3, 110.0, 121.7], "iao_charge": 0.01, "iao_charge_in_the_clean_stack": 0.04}], "distances_across_the_defect_angstrom": {"Si104–Si95": 2.37, "Si95–Si113": 2.39, "Si103–Si95": 2.39, "Si104–Si103": 3.81, "Si104–Si113": 3.9, "Si103–Si113": 3.95}, "new_bonds_angstrom": {"Si75–Si94": 2.41, "Si90–Si94": 2.4, "Si95–Si103": 2.39, "Si95–Si104": 2.37, "Si95–Si113": 2.39}, "broken_bonds_angstrom": {"Si75–Si95": 3.78, "Ge84–Si94": 3.15, "Si90–Si95": 3.69, "Ge91–Si94": 2.99, "Si94–Si107": 3.23}, "largest_move_of_a_host_atom_angstrom": {"within 5 Å": 2.3, "beyond": 0.8}, "hirshfeld_spins": {"Si94": 0.28, "Ge91": 0.07, "Ge89": 0.07, "Si90": 0.06}, "hyperfine_couplings_MHz": [{"atom": "Si94", "isotope": "Si-29", "isotropic": -655.2, "principal_values": [-709.6, -629.6, -626.5]}, {"atom": "Si107", "isotope": "Si-29", "isotropic": -66.9, "principal_values": [-75.0, -63.8, -61.7]}, {"atom": "Si85", "isotope": "Si-29", "isotropic": -63.0, "principal_values": [-67.7, -64.0, -57.3]}, {"atom": "Ge91", "isotope": "Ge-73", "isotropic": -59.5, "principal_values": [-62.8, -58.6, -57.1]}], "localised_orbitals": [{"eV": 1.08, "spin": "up", "filling": 1.0, "share_on_the_near_atoms": 0.39, "largest_shares": {"Si94": 0.2, "Ge89": 0.06, "Si107": 0.06, "Ge91": 0.06}}], "included_correction_for_periodic_images_eV": 0.23, "near_atoms_angstrom": {"Si95": [-0.07, 0.07, -0.11], "Si103": [1.35, -1.85, -0.15], "Si113": [-1.53, 0.04, 1.78], "Si104": [1.36, 1.96, -0.02], "Si94": [-1.54, 0.4, -1.99], "Si117": [-2.67, -2.01, 1.62], "Si90": [-2.62, -1.75, -2.06], "Si114": [2.71, -1.98, 1.76], "Si97": [0.16, -3.85, -0.27], "Si115": [2.67, 2.01, 1.97], "Si118": [-2.85, 2.0, 1.7], "Si100": [0.0, 3.88, -0.13], "Si75": [-0.09, 0.14, -3.89], "Si93": [2.72, 1.96, -1.99], "Ge87": [2.79, -1.87, -2.04], "Si122": [-1.03, -0.04, 4.05], "Si85": [-1.35, -3.79, -2.08], "Ge106": [-4.14, -1.89, -0.22], "Ge78": [1.31, -1.84, -3.99], "Si83": [1.38, 1.97, -3.95], "Ge84": [-3.76, 1.89, -3.66], "Ge81": [-4.08, -1.87, -3.94], "Si65": [-1.31, 0.11, -5.91], "Si76": [-5.39, 0.13, -3.93], "Si70": [-2.76, 1.95, -5.88], "Si74": [-5.32, 3.75, -3.94]}}, "change of HSE06's formation energy in a cell of twice the area, eV": 0.04}], "HSE06's levels beyond that range, without the electronic search, eV": {"−3/−4": 1.56}, "charges_tried_and_not_held": {"r²SCAN": {"+4": "a hole lay in the stack's own filled states, wholly or in part", "+3": "a hole lay in the stack's own filled states, wholly or in part", "−4": "an electron lay in the stack's own empty states, wholly or in part"}}, "agreement_of_the_functionals": {"formation_energies_of_one_sign": "6 of 6"}, "run_times": ["r²SCAN relaxation in our DFT code, 65 runs (230 to 231 atoms): 51 to 1,809 s each on 16 vCPUs (AMD EPYC, AMD EPYC 9755, Intel Xeon, Intel Xeon 6975P-C).", "search of the defect's forms with the learned potential PET-MAD, 2 runs (230 atoms): 324 to 412 s each on 16 vCPUs (AMD EPYC, Intel Xeon).", "r²SCAN single point with a search for lower states in our DFT code, 13 runs (230 to 231 atoms): 155 to 1,604 s each on 16 vCPUs (AMD EPYC, Intel Xeon, Intel Xeon 6975P-C).", "r²SCAN rough single points on the proposed forms in our DFT code, 8 runs (230 atoms): 79 to 297 s each on 16 vCPUs (Intel Xeon, Intel Xeon 6975P-C).", "relaxations with a learned potential, and not DFT, 12 runs (230 atoms): 5 to 14 s each on one shared H100.", "HSE06 relaxation in our DFT code, 12 runs (230 to 231 atoms): 279 to 1,551 s each on 16 vCPUs (AMD EPYC, Intel Xeon, Intel Xeon 6975P-C).", "HSE06 single point with a search for lower states in our DFT code (231 atoms): 31 s on one H200.", "HSE06 single point with a search for lower states in our DFT code, 6 runs (230 atoms): 496 to 1,624 s each on 32 vCPUs (AMD EPYC, Intel Xeon).", "r²SCAN single point with a search for lower states in our DFT code (230 atoms): 25 s on one H100.", "HISS single point with a search for lower states in our DFT code, 6 runs (230 atoms): 48 to 60 s each on one H100.", "HISS single point with a search for lower states in our DFT code (231 atoms): 48 s on one H200.", "TASK single point with a search for lower states in our DFT code, 6 runs (230 atoms): 13 to 16 s each on one H100.", "TASK single point with a search for lower states in our DFT code (231 atoms): 124 s on 16 vCPUs (AMD EPYC).", "HSE06 single point with a search for lower states in our DFT code, 7 runs (230 atoms): 33 to 89 s each on one H100.", "r²SCAN relaxation in our DFT code (231 atoms): 11 s on one H100.", "HSE06 relaxation in our DFT code (462 atoms): 39 s on one H200.", "HSE06 relaxation in our DFT code, 6 runs (461 atoms): 38 to 102 s each on one H100."]}